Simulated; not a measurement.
{"formula": "Zr2WO4(PO4)2", "space_group": "Pbcn", "property": "point defect", "of": {"defect": "Tb on Zr's site"}, "method": {"name": "r²SCAN supercell at one k-point, searched from several starting structures in PBEsol, corrected for its size, and set against HSE06's band edges, with the 4f electrons of Tb held in the core, as many as Tb³⁺ has", "program": "VASP 6.6.1, with our DFT code for the band edges and the permittivity, and pydefect 0.10.1 for the correction", "known_error": "This sort of defect wasn't checked systematically, but donors' levels deeper than 0.1 eV were 0.4 eV from measured ones on average, and anion vacancies' 0.6 eV; any level at which the 4f shell of Tb gains or loses an electron is missing, and so is any charge that needs one, and localised holes were up to 0.8 eV too deep; formation energies were 0.5 eV off for Schottky and Frenkel pairs, nearly all in halides, and a like calculation of neutral oxygen vacancies was 0.8 eV off."}, "notes": ["Charges from +1 to −1 were calculated, in a supercell of 68 atoms whose images lie 9.2 Å apart. There, at one mean-value k-point, away from Γ, VASP relaxed nine defect structures with PBEsol, and then, with r²SCAN, the best at each charge that the defect held. A relaxation stops, often at its first step in the second functional, once it is predicted to gain under 4 meV more in the first or 8 meV in the second, and that gain is counted. One that runs out of steps may have up to 50 meV left. The size correction (after Kumagai and Oba) uses a static permittivity of 8.0 to 9.4 by axis.", "The 4f electrons of Tb are held in the core, so any band edge, level or trapping that they would bring is left out.", "Only the nearest neighbours are listed, so longer bonds may be left out. In such a compound of W, HSE06's gap may be too wide as well as too narrow, and the levels' depths err with it. The edges' error also passes into the formation energies of charged states, and of those with a shallow or localised carrier.", "The remaining notes are on the crystal's structure and ground state.", "In a wide-gap oxide of Ti, V, Nb, Ta, Mo or W, the gap in r²SCAN is typically 0 to 15% below the measured edge of absorption, by our tests."], "caution": "Some of these results are doubtful; see the notes after them.", "values": {"host_band_gap_eV": 5.28, "stable_charges": [0, -1], "further_charges_may_be_stable": true, "transition_levels": [{"charges": "0/-1", "above_valence_band_eV": 1.62, "below_conduction_band_eV": 3.65, "kind": "hole localised at the defect"}], "formation_energy_with_fermi_level_at_valence_band_top_eV": {"0": 2.39, "-1": 4.02}, "formation_energy_with_fermi_level_in_mid_gap_eV": 1.38, "growth_for_these_energies": {"favours_the_defect": "most", "chemical_potentials_from_elements_at_0_K_eV": {"Tb": -9.39, "Zr": -9.03}, "in_equilibrium_with": ["O₂ gas at 1000 K and 1 bar", "solid Zr₂O(PO₄)₂ from the Materials Project", "solid TbPO₄ from the Materials Project"]}, "unpaired_electrons_outside_4f_shells": {"0": 1, "-1": 0}, "capture_of_a_carrier": {"charge_before": 0, "captures": "electron", "zero_phonon_line_eV": 3.65, "relaxation_energy_eV": 1.48, "mean_phonon_energy_meV": 81, "huang_rhys_factor": null, "classical_barrier_to_nonradiative_capture_eV": 0.8, "emission_peak_if_radiative_eV": 2.18, "emission_width_at_300_K_eV": 0.85}}, "structure": {"cell": {"a": 12.385, "b": 9.23, "c": 9.407}, "sites": [["Zr", "8d", 0.1307, 0.226, 0.0479], ["W", "4c", 0, 0.5384, 0.25], ["P", "8d", 0.1433, 0.1169, 0.3947], ["O", "8d", 0.0279, 0.1698, 0.4168], ["O", "8d", 0.0701, 0.3503, 0.8727], ["O", "8d", 0.0939, 0.4263, 0.1602], ["O", "8d", 0.1517, 0.0449, 0.9289], ["O", "8d", 0.1764, 0.1412, 0.239], ["O", "8d", 0.2192, 0.2008, 0.4935]], "relaxed_in": "r²SCAN", "starting_structure": "a calculated one from the Materials Project"}, "ground_state": {"method": "r²SCAN", "program": "our DFT code", "energy_above_hull_meV_per_atom": 5, "magnetic_order": "none"}, "notes_on_the_results": {"notes": ["Aligned by the mean electrostatic potential, HSE06's valence-band top lies 0.78 eV below r²SCAN's, and its conduction-band bottom 0.36 eV above r²SCAN's, whose gap is 4.14 eV with the supercell's settings. These values leave out spin–orbit coupling, which narrows the ground state's gap by 0.02 eV. Unless it is said below, a deep level stays put while those edges move, so its depth changes by that edge's shift.", "At the level (0/−1) the hole is localised on a single O (one with 1 P and 1 Tb neighbours). Its energy is taken from the orbital that it empties, in the distorted cell with that orbital filled, since r²SCAN would spread it out, and moves with the valence-band top from r²SCAN to HSE06. It isn't known whether the defect can turn positive, since no starting structure put a second hole into the first one's distortion.", "At a charge of −1, it has 6 O at 2.18 to 2.34 Å, where Zr had 6 O at 2.03 to 2.18 Å. At a charge of 0 the defect has the localised hole. 72% of its orbital is on one O, with 15% on another O nearby. The first O's bond to P, of 1.50 Å, lengthens by 0.07 Å, and its bond to Tb, of 2.21 Å, lengthens by 0.22 Å. The O moves 0.22 Å relative to those neighbours.", "The competing phases have Tb only as trivalent, so a real phase with another valence could raise the defect's least cost. These energies put the crystal 5 meV per atom above its competing phases of other formulas, which is within the functional's error, so it is taken as level with them, which narrows the chemical potentials' range or fixes them.", "At a charge of 0 the defect can capture an electron from the conduction-band bottom, which frees 3.65 eV. The atoms then move, by 4.2 amu^½ Å in mass-weighted distance, and give 1.48 eV to phonons, so the emission peaks at 2.18 eV. Of that relaxation, 0.38 eV is the correction for the cell's size, mostly for the ions' polarisation beyond it. The motion and its forces are only those within the cell. By the forces that set off that motion, the phonons' mean energy is 81 meV, and so the Huang–Rhys factor is 18. That makes the band 0.81 eV wide at half its height in the cold, and 0.85 eV at 300 K. The two states' parabolas cross 0.80 eV up, which is the classical barrier to capture without light. Any error in HSE06's gap passes into these energies. Stiff modes rule the phonons' mean energy, and far softer ones the atoms' motion, so that Huang–Rhys factor can't be trusted. This isn't the light of a transition within Tb's own d or f shells, which wasn't calculated. The electron is taken from its band's edge, though by this method it first traps itself in this crystal, by 0.84 eV, which would lower the zero-phonon line by as much. In our tests in GaN, this method's emission peaks were 0.15 to 0.9 eV too low.", "By this method a hole also traps itself in the perfect crystal, by 0.88 eV, so no more than the rest of its depth binds it to the defect.", "O₂ is taken as no richer than at 1000 K and 1 bar, and all else is at 0 K. With the Fermi level less than 1.26 eV below the conduction-band bottom its energy is below zero, so it would form until it had pushed the Fermi level back."]}, "run_times": {"this_property": ["Our DFT code, HSE06 single point with band energies (68 atoms, 4 k-points, bands at 3 k-points): 6.5 min on 32 vCPUs (AMD EPYC).", "Our DFT code, r²SCAN single point with band energies (68 atoms, 24 k-points, bands at 4 k-points): 24 s on 16 vCPUs (AMD EPYC).", "Our DFT code, r²SCAN DFPT Γ-point phonons, permittivity and Born charges with their ground state (68 atoms, 8 k-points, further k-points of its own for the field's response): 4.9 min on 16 vCPUs (AMD EPYC).", "pydefect, finite-size charge corrections, 16 runs: 2 to 7 s each on 4 vCPUs (AMD EPYC), summing to 42 s.", "Its runs, timed or not, include those on the perfect crystal, and any on an element, but not those behind its hull of competing phases."]}}